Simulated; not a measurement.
{"formula": "YPd3As2", "space_group": "P-3m1", "property": "plasma frequency and Fermi velocity", "method": {"name": "r²SCAN", "program": "The DFT code and BoltzTraP2 26.3.1", "known_error": "In our tests on 28 metals, its plasma frequencies missed the measured ones by 13% in the median and were mostly too high, most of all in the magnets Fe and FeSn, at 1.7 and 2.6 times the measured."}, "notes": ["BoltzTraP2 interpolated the bands from 238 irreducible k-points. The sums over the Fermi surface are at 300 K, without spin–orbit coupling. The plasma frequency is Drude's, unscreened. All electrons are taken to have one mean free path λ, which isn't calculated. Correlations that make electrons heavier are left out."], "caution": "The crystal's structure or ground state is in some doubt; see the notes after the results.", "values": {"plasma_frequency_eV": 5.11, "rms_fermi_velocity_1e5_m_per_s": 5.95, "resistivity_times_mean_free_path_1e-16_ohm_m2": 11.8, "lowest_plasma_frequency_eV": 4.6, "highest_plasma_frequency_eV": 5.35, "resistivity_times_mean_free_path_along_best_axis_1e-16_ohm_m2": 10.5, "resistivity_times_mean_free_path_along_worst_axis_1e-16_ohm_m2": 15.9}, "structure": {"cell": {"a": 4.291, "c": 6.597}, "sites": [["Y", "1a", 0, 0, 0], ["Pd", "1b", 0, 0, 0.5], ["Pd", "2d", "1/3", "2/3", 0.3161], ["As", "2d", "1/3", "2/3", 0.7402]], "relaxed_in": "r²SCAN", "starting_structure": "a calculated one from the Open Quantum Materials Database"}, "ground_state": {"method": "r²SCAN", "program": "dft", "energy_above_hull_meV_per_atom": 80, "magnetic_order": "none"}, "notes_on_the_results": {"notes": ["The plasma frequency is 5.35 eV in the ab plane and 4.60 along c, with a root mean square of 5.11. On their own k-mesh, these sums have 0.49 states per eV and atom at the Fermi level.", "The resistivity times λ is 10.5 × 10⁻¹⁶ Ω m² in the ab plane and 15.9 along c, with a harmonic mean of 11.8.", "The remaining notes are on the crystal's structure and ground state.", "Another structure of this formula, one built by analogy with a form of GdPd₃As₂, in space group C2/m, lies 70 meV per atom below the crystal."]}, "run_times": {"this_property": ["r²SCAN single point with band energies, 3 runs (6 atoms, 450 k-points): from 19 s (bands at 94 k-points) to 36 s (bands at 320 k-points) on 4 vCPUs (Intel Xeon), summing to 86 s.", "BoltzTraP2, band interpolation and Boltzmann transport, 2 runs (6 atoms, 5 bands): 8 s (94 irreducible k-points) and 9 s (238 irreducible k-points) on 4 vCPUs (AMD EPYC).", "Together these used 6.9 vCPU-minutes."]}}